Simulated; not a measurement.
{"formula": "CdMnCr4S8", "space_group": "F-43m", "property": "magnetic ordering temperature, exchange couplings and magnons", "method": {"name": "r²SCAN fit to collinear orders' energies, with a classical Monte Carlo", "program": "The DFT code and UppASD 6.0.2", "known_error": "On insulators in our tests, it came within a quarter of the measured ordering temperature for 8 of 17, and was mostly too high."}, "notes": ["The couplings are from the energies of collinear orders, with the relaxed crystal held. 17 runs were made, in cells of up to 28 atoms. The k-meshes have 25 to 64 points.", "In a ferrimagnet the Curie–Weiss temperature describes only the susceptibility far above the transition, and says little about the transition itself.", "The magnons are from linear spin-wave theory without anisotropy.", "The Curie–Weiss temperature is much rougher than an ordering temperature, and can have the wrong sign where couplings compete.", "A coupling's neighbours are the number of such pairs that an atom of its first site has, on average.", "For Cr, Mn, Fe and Ni, r²SCAN's couplings are about 1.2 to 2.2 times too strong (judging by Alaei et al., arXiv:2504.15764). Classical spins order too low, which partly hides that in the temperature.", "The remaining notes are on the crystal's structure and ground state.", "r²SCAN can choose the wrong magnetic order, or give one to a crystal that really has none."], "caution": "The crystal's structure or ground state is in some doubt; see the notes after the results.", "values": {"curie_temperature_K": 97, "mean_field_temperature_K": 205, "curie_weiss_temperature_K": 100, "model_keeps_the_order": true, "magnon_bandwidth_meV": 57, "spin_wave_stiffness_meV_Å2": 73, "exchange_stiffness_pJ_per_m": 0.77, "mean_spins_with_what_they_induce_μB": {"Mn": 5.0, "Cr": 3.0}, "chief_couplings": [{"pair": "Cr–Cr", "distance_Å": 3.59, "neighbours": 3, "spins": "parallel", "J_meV": 7.4}, {"pair": "Cr–Cr", "distance_Å": 3.62, "neighbours": 3, "spins": "parallel", "J_meV": 13.1}, {"pair": "Cr–Cr", "distance_Å": 6.24, "neighbours": 12, "spins": "parallel", "J_meV": 0.1}, {"pair": "Cr–Cr", "distance_Å": 7.2, "neighbours": 6, "spins": "parallel", "J_meV": -1.3}, {"pair": "Cr–Cr", "distance_Å": 7.2, "neighbours": 6, "spins": "parallel", "J_meV": -0.39}, {"pair": "Mn–Cr", "distance_Å": 4.22, "neighbours": 12, "spins": "opposed", "J_meV": 0.44}, {"pair": "Mn–Cr", "distance_Å": 6.61, "neighbours": 4, "spins": "opposed", "J_meV": 0.43}, {"pair": "Mn–Cr", "distance_Å": 6.62, "neighbours": 12, "spins": "opposed", "J_meV": -1.2}, {"pair": "Mn–Mn", "distance_Å": 7.2, "neighbours": 12, "spins": "parallel", "J_meV": -0.32}]}, "structure": {"cell": {"a": 10.188}, "sites": [["Cd", "4a", 0, 0, 0], ["Mn", "4c", 0.25, 0.25, 0.25], ["Cr", "16e", 0.6245, 0.6245, 0.6245], ["S", "16e", 0.3863, 0.3863, 0.3863], ["S", "16e", 0.8597, 0.8597, 0.8597]], "relaxed_in": "r²SCAN", "starting_structure": "a calculated one from the Materials Project"}, "ground_state": {"method": "r²SCAN", "program": "dft", "energy_above_hull_meV_per_atom": 3, "magnetic_order": "ferrimagnetic"}, "notes_on_the_results": {"notes": ["They are fitted to E = −Σ J e·e over pairs of unit vectors, so a positive J favours parallel spins. There are 9 couplings, out to 7.2 Å, which take in those of longer bonds. The fit misses the energies by 0.21 meV per spin, where those energies span 35 meV per spin.", "All of one atom's couplings add up to: Mn +3.86, Cr +54.7 meV. In such a sum each counts as positive where it favours this order. In the model, parallel spins lie 3.1 meV per spin above this order, with the structure held.", "In the model this order is stable against every small turn, so no spiral, canting or other order lies lower.", "With the same couplings, quantum spins that all had one S would have mean-field and Curie–Weiss temperatures (S + 1)/S times as large as these classical ones. But the model's moments differ in size, and if the real spins do too, no such factor holds.", "The remaining notes are on the crystal's structure and ground state.", "Without a U, the gap in r²SCAN of a compound with moments on an open d shell can be several times too narrow."]}, "run_times": {"this_property": ["r²SCAN single point, 13 runs (spin-polarised): from 22 s (14 atoms, 4×4×4 k-mesh) to 77 s (28 atoms, 36 k-points) on 4 vCPUs (Intel Xeon), summing to 8.9 min.", "r²SCAN single point, 4 runs (28 atoms, 36 k-points, spin-polarised): 19 to 24 s each on 16 vCPUs (Intel Xeon), summing to 87 s.", "UppASD, classical Heisenberg Monte Carlo temperature scan with the model's ground state and spin waves (5 spins and 94 couplings per cell, supercells of some thousands of spins): 15 s on 16 vCPUs (Intel Xeon).", "Together these used 63 vCPU-minutes."]}}